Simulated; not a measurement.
{"material": "Ag(001) on HfO₂(111) (baddeleyite structure)", "family": "metal films on oxides and halides", "design": {"metal": "Ag(001)", "substrate": "HfO2(111)"}, "interface": "Ag(001) on HfO₂(111) (baddeleyite structure)", "metal_structure": "fcc", "model": "A clean film on a clean face, at 0 K. It is strained to a common cell with at least six of its atoms to a layer, and never to a smaller one or a multiple of that, even where the two lattices match, so it usually meets the face at many different sites. The work of adhesion is the work to part them, or twice the metal's surface energy if that is less. The contact angle follows from it by the Young–Dupré equation.", "method": "r²SCAN+rVV10 with PAW at 450 eV, in the DFT code. The learned potential PET-MAD searched for the face's reconstruction and the film's placing, and DFT relaxed the lowest that it found, with the ceramic's lower half held and the film's outer layers rigid. There is no dipole correction. Each material's crystal and surface energy, and an insulator's band edges, were calculated once beforehand, and aren't among this design's timed runs.", "check_against_measurements": {"summary": "The work of adhesion was compared with published wetting, mostly read at second hand (Harding 1970, Ogino 1973, Li 1992, Gladkikh 2015, and others). Nearly all is of liquid drops, whose works were divided by 0.78, the median ratio of the liquids' measured tensions to the calculated surface energies. On 46 pairs, changes were 0.73 J/m² off, against 0.84 for predicting none, but changes of substrate alone were no better than predicting none, and Fe, Co and Ni on silica came out about 1 J/m² too low. So the least change is supported only for a change of metal. A single contact angle, fitted to all pairs, does better, at 0.60. Pairs that reacted in the laboratory were left out, though some are allowed here, such as Ti on MgO. The angle was not scored, and the height and the barrier are unchecked. Three pairs that were found later, on Y₂O₃ and BaTiO₃, were missed by 0.4 to 0.6 J/m², and leave those figures nearly as they are. Only 16 of the listed crystals were compared, so the rest are unchecked, as are films of Sb, Bi and compounds.", "properties": {"work of adhesion": {"bar": "missed, with an error in a change of 0.73 J/m² where at most 0.45 was allowed, and 73% of signs right where 80% were needed", "least_change_taken_as_resolved": "0.8 J/m²"}}, "failed": {"a work of adhesion's change between two substrates": "an error in a change of 0.68 J/m², against a bar of 0.45 and 0.60 for predicting no change"}}, "work_of_adhesion_J_per_m2": 0.72, "work_to_part_J_per_m2": 0.72, "work_to_part_before_sides_relax_J_per_m2": 0.78, "work_to_part_by_PET_MAD_J_per_m2": 0.38, "given_back_as_sides_relax_J_per_m2": {"film": 0.01, "ceramic": 0.04}, "contact_angle_degrees": 116, "metal_surface_energy_J_per_m2": 1.29, "ceramic_surface_energy_mean_of_both_faces_J_per_m2": 1.7, "first_layer_above_highest_ceramic_atom_angstrom": 2.04, "first_layer_to_nearest_ceramic_atom": {"Ag–O": {"least_angstrom": 2.33, "mean_angstrom": 2.77, "film_atoms": 12, "film_atoms_near_the_least": 5, "near_means_within_angstrom": 0.35}, "Ag–Hf": {"least_angstrom": 3.15, "mean_angstrom": 3.44, "film_atoms": 12, "film_atoms_near_the_least": 8, "near_means_within_angstrom": 0.35}}, "in_the_top_angstrom_of_a_cell_of_the_bare_face": "4 O and 1 Hf", "area_angstrom2": 97.4, "film_principal_strains": [0.0115, -0.0337], "angle_as_laid_between_film_shortest_in_plane_bond_and_face_shortest_repeat_degrees": 11.4, "k_mesh": [3, 2, 1], "electron_barrier_with_HSE06_edges_eV": 1.63, "ceramic_HSE06_gap_on_its_mesh_eV": 5.71, "barrier_range_over_the_middle_atoms_eV": 0.93, "barrier_definition": "The bulk's HSE06 conduction edge, lined up on the electrostatic potential at the slab's middle atoms, less the slab's r²SCAN+rVV10 Fermi level. The range is the span of those atoms' line-ups. That span is between single sites of a thin, relaxed slab, and isn't the mean's error. In 173 test designs the innermost atoms alone moved the mean by at most about 0.25 eV.", "bulk_HSE06_and_r2SCAN_edges_seconds_on_16_CPUs": 60, "crystals": ["HfO₂ is indexed in P21/c, with a = 5.092 Å, b = 5.184 Å, c = 5.259 Å, β = 99.3°, as DFT relaxed it."], "structure_relaxed_by_PET_MAD": {"cell_angstrom": [[4.165, 6.702, 0.0], [-10.368, 6.702, 0.0], [0.0, 0.0, 27.247]], "elements": ["O", "O", "O", "O", "O", "O", "O", "O", "Hf", "Hf", "Hf", "Hf", "Hf", "Hf", "Hf", "Hf", "O", "O", "O", "O", "O", "O", "O", "O", "O", "O", "O", "O", "O", "O", "O", "O", "Hf", "Hf", "Hf", "Hf", "Hf", "Hf", "Hf", "Hf", "O", "O", "O", "O", "O", "O", "O", "O", "O", "O", "O", "O", "O", "O", "O", "O", "Hf", "Hf", "Hf", "Hf", "Hf", "Hf", "Hf", "Hf", "O", "O", "O", "O", "O", "O", "O", "O", "Ag", "Ag", "Ag", "Ag", "Ag", "Ag", "Ag", "Ag", "Ag", "Ag", "Ag", "Ag", "Ag", "Ag", "Ag", "Ag", "Ag", "Ag", "Ag", "Ag", "Ag", "Ag", "Ag", "Ag", "Ag", "Ag", "Ag", "Ag", "Ag", "Ag", "Ag", "Ag", "Ag", "Ag", "Ag", "Ag", "Ag", "Ag", "Ag", "Ag", "Ag", "Ag", "Ag", "Ag", "Ag", "Ag", "Ag", "Ag"], "positions_angstrom": [[-7.062, 10.242, 5.5], [-3.96, 3.54, 5.5], [-1.061, 2.864, 5.762], [-4.162, 9.566, 5.762], [1.013, 5.406, 5.832], [-6.254, 5.406, 5.832], [-2.454, 6.222, 6.024], [-5.556, 12.924, 6.024], [2.962, 5.24, 6.432], [-4.305, 5.24, 6.432], [-0.739, 4.831, 6.506], [-3.841, 11.533, 6.506], [-6.043, 9.004, 6.684], [-2.942, 2.302, 6.684], [0.366, 1.568, 6.77], [-2.735, 8.27, 6.77], [-4.638, 7.376, 7.08], [2.629, 7.376, 7.08], [-7.951, 8.268, 7.152], [-0.684, 8.268, 7.152], [-5.757, 10.79, 7.614], [-2.656, 4.088, 7.614], [0.294, 3.426, 7.744], [-2.807, 10.128, 7.744], [-0.493, 5.786, 8.302], [-7.76, 5.786, 8.302], [2.439, 5.121, 8.471], [-4.828, 5.121, 8.471], [0.431, 0.906, 8.705], [-2.67, 7.608, 8.705], [-6.028, 8.54, 8.887], [1.239, 8.54, 8.887], [-7.93, 7.572, 9.251], [-0.664, 7.572, 9.251], [-4.538, 7.081, 9.336], [2.729, 7.081, 9.336], [0.58, 4.411, 9.484], [-6.686, 4.411, 9.484], [-6.375, 10.617, 9.604], [-3.281, 3.919, 9.604], [-8.232, 9.654, 9.969], [-0.972, 9.651, 9.977], [-1.277, 3.878, 10.173], [-4.372, 10.594, 10.187], [0.877, 6.351, 10.372], [-6.387, 6.362, 10.371], [-6.562, 12.407, 10.543], [-3.468, 5.708, 10.551], [-4.226, 8.078, 11.117], [-1.166, 1.348, 11.13], [-8.552, 7.425, 11.247], [-1.281, 7.418, 11.254], [-6.358, 9.926, 11.759], [-3.261, 3.255, 11.755], [0.7, 4.092, 11.792], [-2.384, 10.827, 11.816], [-1.22, 3.186, 12.099], [-4.303, 9.907, 12.116], [-8.252, 9.232, 12.148], [-0.978, 9.23, 12.155], [-3.176, 6.669, 12.318], [4.076, 6.639, 12.326], [0.366, 6.206, 12.391], [-6.918, 6.24, 12.388], [-1.483, 5.27, 12.797], [-4.6, 11.99, 12.774], [2.309, 6.044, 13.033], [-4.96, 6.165, 13.044], [0.219, 1.896, 13.108], [-2.835, 8.62, 13.106], [-7.305, 7.926, 13.408], [0.048, 7.928, 13.368], [-1.814, 7.226, 15.551], [0.299, 10.571, 15.494], [-2.476, 10.038, 15.456], [-5.216, 9.476, 15.519], [-0.425, 13.338, 15.466], [-3.2, 12.772, 15.632], [-5.929, 12.224, 15.555], [-8.684, 11.668, 15.441], [-3.787, 15.614, 15.534], [-6.582, 15.06, 15.47], [1.012, 7.8, 15.497], [3.059, 11.154, 15.451], [-0.048, 6.103, 17.561], [2.046, 9.455, 17.555], [-0.733, 8.897, 17.585], [-3.509, 8.318, 17.558], [1.34, 12.239, 17.579], [-1.42, 11.672, 17.578], [-4.204, 11.101, 17.632], [-6.987, 10.572, 17.605], [-2.1, 14.478, 17.602], [-4.905, 13.948, 17.602], [-7.668, 13.385, 17.541], [-5.57, 16.732, 17.541], [-1.788, 7.217, 19.709], [0.295, 10.568, 19.709], [-2.475, 10.009, 19.709], [-5.244, 9.451, 19.709], [-0.392, 13.36, 19.709], [-3.161, 12.802, 19.709], [-5.931, 12.243, 19.709], [-8.7, 11.685, 19.709], [-3.848, 15.594, 19.709], [-6.617, 15.036, 19.709], [0.981, 7.775, 19.709], [3.064, 11.126, 19.709], [-0.06, 6.1, 21.747], [2.023, 9.451, 21.747], [-0.747, 8.892, 21.747], [-3.516, 8.334, 21.747], [1.336, 12.243, 21.747], [-1.433, 11.685, 21.747], [-4.203, 11.126, 21.747], [-6.972, 10.568, 21.747], [-2.12, 14.477, 21.747], [-4.889, 13.919, 21.747], [-7.658, 13.36, 21.747], [-5.576, 16.711, 21.747]]}, "structure_relaxed_by_DFT": {"cell_angstrom": [[4.165, 6.702, 0.0], [-10.368, 6.702, 0.0], [0.0, 0.0, 27.247]], "elements": ["O", "O", "O", "O", "O", "O", "O", "O", "Hf", "Hf", "Hf", "Hf", "Hf", "Hf", "Hf", "Hf", "O", "O", "O", "O", "O", "O", "O", "O", "O", "O", "O", "O", "O", "O", "O", "O", "Hf", "Hf", "Hf", "Hf", "Hf", "Hf", "Hf", "Hf", "O", "O", "O", "O", "O", "O", "O", "O", "O", "O", "O", "O", "O", "O", "O", "O", "Hf", "Hf", "Hf", "Hf", "Hf", "Hf", "Hf", "Hf", "O", "O", "O", "O", "O", "O", "O", "O", "Ag", "Ag", "Ag", "Ag", "Ag", "Ag", "Ag", "Ag", "Ag", "Ag", "Ag", "Ag", "Ag", "Ag", "Ag", "Ag", "Ag", "Ag", "Ag", "Ag", "Ag", "Ag", "Ag", "Ag", "Ag", "Ag", "Ag", "Ag", "Ag", "Ag", "Ag", "Ag", "Ag", "Ag", "Ag", "Ag", "Ag", "Ag", "Ag", "Ag", "Ag", "Ag", "Ag", "Ag", "Ag", "Ag", "Ag", "Ag"], "positions_angstrom": [[-7.062, 10.242, 5.5], [-3.96, 3.54, 5.5], [-1.061, 2.864, 5.762], [-4.162, 9.566, 5.762], [1.013, 5.406, 5.832], [-6.254, 5.406, 5.832], [-2.454, 6.222, 6.024], [-5.556, 12.924, 6.024], [2.962, 5.24, 6.432], [-4.305, 5.24, 6.432], [-0.739, 4.831, 6.506], [-3.841, 11.533, 6.506], [-6.043, 9.004, 6.684], [-2.942, 2.302, 6.684], [0.366, 1.568, 6.77], [-2.735, 8.27, 6.77], [-4.638, 7.376, 7.08], [2.629, 7.376, 7.08], [-7.951, 8.268, 7.152], [-0.684, 8.268, 7.152], [-5.757, 10.79, 7.614], [-2.656, 4.088, 7.614], [0.294, 3.426, 7.744], [-2.807, 10.128, 7.744], [-0.493, 5.786, 8.302], [-7.76, 5.786, 8.302], [2.439, 5.121, 8.471], [-4.828, 5.121, 8.471], [0.431, 0.906, 8.705], [-2.67, 7.608, 8.705], [-6.028, 8.54, 8.887], [1.239, 8.54, 8.887], [-7.93, 7.572, 9.251], [-0.664, 7.572, 9.251], [-4.538, 7.081, 9.336], [2.729, 7.081, 9.336], [0.58, 4.411, 9.484], [-6.686, 4.411, 9.484], [-6.37, 10.612, 9.629], [-3.276, 3.915, 9.628], [-8.242, 9.652, 9.949], [-0.98, 9.651, 9.956], [-1.278, 3.877, 10.148], [-4.374, 10.591, 10.16], [0.874, 6.352, 10.353], [-6.389, 6.361, 10.35], [-6.562, 12.406, 10.525], [-3.468, 5.707, 10.531], [-4.216, 8.082, 11.086], [-1.146, 1.359, 11.092], [-8.539, 7.423, 11.221], [-1.276, 7.418, 11.222], [-6.354, 9.897, 11.711], [-3.256, 3.217, 11.711], [0.687, 4.081, 11.747], [-2.4, 10.814, 11.767], [-1.216, 3.184, 12.103], [-4.306, 9.898, 12.126], [-8.255, 9.226, 12.15], [-0.985, 9.226, 12.155], [-3.168, 6.66, 12.318], [4.084, 6.631, 12.323], [0.352, 6.193, 12.38], [-6.925, 6.22, 12.381], [-1.515, 5.265, 12.726], [-4.627, 11.984, 12.719], [2.302, 6.049, 12.957], [-4.96, 6.146, 12.968], [0.23, 1.882, 13.062], [-2.829, 8.609, 13.069], [-7.29, 7.913, 13.363], [0.035, 7.907, 13.324], [-1.801, 7.217, 15.434], [0.31, 10.582, 15.389], [-2.446, 10.054, 15.373], [-5.186, 9.486, 15.396], [-0.409, 13.342, 15.367], [-3.179, 12.773, 15.503], [-5.918, 12.213, 15.43], [-8.688, 11.676, 15.306], [-3.776, 15.644, 15.424], [-6.571, 15.051, 15.389], [1.024, 7.823, 15.43], [3.065, 11.132, 15.34], [-0.039, 6.102, 17.426], [2.051, 9.465, 17.439], [-0.735, 8.904, 17.455], [-3.507, 8.321, 17.432], [1.353, 12.249, 17.441], [-1.412, 11.68, 17.458], [-4.192, 11.11, 17.488], [-6.975, 10.577, 17.461], [-2.095, 14.486, 17.459], [-4.889, 13.943, 17.455], [-7.652, 13.377, 17.42], [-5.555, 16.742, 17.415], [-1.778, 7.222, 19.521], [0.304, 10.573, 19.521], [-2.465, 10.015, 19.521], [-5.234, 9.456, 19.521], [-0.382, 13.366, 19.521], [-3.152, 12.807, 19.521], [-5.921, 12.249, 19.521], [-8.69, 11.69, 19.521], [-3.838, 15.6, 19.521], [-6.608, 15.041, 19.521], [0.991, 7.781, 19.521], [3.074, 11.132, 19.521], [-0.05, 6.105, 21.559], [2.032, 9.456, 21.559], [-0.737, 8.898, 21.559], [-3.506, 8.339, 21.559], [1.346, 12.249, 21.559], [-1.424, 11.69, 21.559], [-4.193, 11.132, 21.559], [-6.962, 10.573, 21.559], [-2.11, 14.483, 21.559], [-4.88, 13.924, 21.559], [-7.649, 13.366, 21.559], [-5.566, 16.717, 21.559]]}, "run_times": ["search of a film's placings with PET-MAD (120 atoms): 56 s on 16 vCPUs (Intel Xeon).", "r²SCAN+rVV10 relaxation of a slab, 5 runs (48 to 120 atoms): 40 to 307 s each on 16 vCPUs (AMD EPYC, Intel Xeon).", "r²SCAN+rVV10 levels of a slab (120 atoms): 124 s on 16 vCPUs (AMD EPYC)."]}